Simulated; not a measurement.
{"material": "amorphous Si₉₀B₁₀ oxynitride with 5% N", "nominal_atomic_percent": {"B": 3.45, "N": 3.28, "O": 62.27, "Si": 31.01}, "how_its_cells_were_made": "The learned potential PET-MAD-S 1.6 cooled 6 melts of about 100 atoms (starting temperature 4400 to 4500 K) at 120 K/ps, with its pressure corrected to DFT's, to 45% of their starting temperature, and then to 300 K in a few ps. VASP, in r²SCAN+rVV10 without spin, then relaxed each glass's atoms and volume at 0 K. Springs kept the hot anions from pairing. So fast a quench leaves more disorder than a real glass has, and the composition may really crystallise or unmix.", "cell": "Number 5 of 6. One cell's values scatter about the glass's.", "atoms_in_the_cell": {"B": 4, "N": 4, "O": 62, "Si": 31}, "structure": {"method": "A learned potential's quench, last relaxed in r²SCAN+rVV10 by our DFT code.", "cubic_cell_side_angstrom": 10.987, "positions_angstrom": {"B": [[1.91, 1.42, 9.45], [0.31, 4.22, 5.41], [9.4, 0.97, 7.06], [10.8, 5.23, 7.68]], "N": [[2.42, 0.15, 10.01], [2.78, 2.51, 9.92], [10.42, 5.1, 10.84], [0.52, 7.79, 10.44]], "O": [[5.92, 7.28, 9.96], [8.63, 5.1, 3.23], [7.6, 8.52, 8.25], [3.71, 4.33, 1.02], [7.12, 9.53, 3.4], [2.09, 8.53, 8.51], [6.26, 2.76, 0.43], [5.95, 9.91, 5.89], [9.25, 0.81, 8.41], [10.3, 8.5, 8.18], [8.7, 5.97, 5.82], [0.58, 8.54, 5.61], [4.17, 10.18, 8.17], [0.9, 1.5, 8.57], [10.26, 7.5, 1.44], [6.45, 2.01, 4.7], [0.29, 1.23, 2.94], [2.29, 1.81, 6.43], [5.99, 8.87, 1.04], [7.56, 3.72, 6.49], [8.7, 6.91, 9.73], [3.99, 1.09, 3.99], [10.7, 9.86, 3.62], [9.73, 7.45, 3.98], [4.15, 6.86, 0.86], [4.89, 3.27, 2.98], [3.87, 8.97, 10.44], [2.87, 5.39, 9.92], [10.58, 3.6, 2.48], [0.57, 6.26, 8.08], [8.05, 0.93, 10.79], [1.63, 6.04, 1.22], [5.02, 0.84, 10.05], [2.17, 10.65, 2.23], [7.24, 2.56, 8.95], [10.6, 0.96, 6.42], [6.96, 5.92, 7.85], [3.8, 1.61, 1.27], [8.27, 1.19, 6.32], [9.41, 5.01, 8.17], [6.2, 7.73, 5.14], [7.66, 4.67, 10.28], [0.76, 3.1, 4.81], [1.66, 10.41, 7.02], [8.94, 2.87, 4.43], [3.43, 8.5, 5.91], [10.91, 5.29, 4.66], [4.28, 3.23, 5.49], [9.19, 9.28, 10.45], [3.22, 3.93, 7.73], [8.72, 9.24, 5.41], [4.71, 1.67, 7.53], [6.75, 0.09, 8.46], [6.45, 0.46, 1.82], [2.21, 3.07, 2.7], [0.18, 4.28, 6.78], [5.09, 4.06, 9.53], [10.92, 10.16, 1.1], [5.18, 7.77, 7.56], [2.35, 10.27, 4.59], [8.21, 2.52, 1.99], [4.55, 9.84, 2.92]], "Si": [[8.96, 8.38, 9.12], [8.08, 5.13, 7.03], [10.18, 8.81, 4.71], [6.04, 9.93, 2.26], [7.84, 1.07, 9.18], [3.46, 3.99, 9.33], [0.19, 6.42, 0.52], [9.46, 5.94, 4.36], [3.05, 5.72, 0.53], [6.53, 3.55, 10.04], [9.03, 3.53, 2.94], [7.12, 9.12, 4.96], [4.99, 8.0, 0.09], [6.45, 7.36, 8.44], [3.03, 9.67, 9.26], [3.64, 3.07, 1.98], [4.93, 2.37, 4.31], [1.1, 0.94, 7.07], [7.78, 2.46, 5.48], [2.02, 9.34, 5.84], [5.18, 0.43, 8.46], [0.55, 10.69, 2.5], [3.6, 1.23, 10.71], [5.06, 8.5, 6.13], [0.74, 2.74, 3.22], [0.67, 7.77, 8.78], [3.31, 10.74, 3.39], [9.09, 5.37, 9.99], [10.45, 8.78, 0.41], [7.25, 1.63, 1.04], [3.61, 2.65, 6.83]]}}, "density": {"method": "The volume that VASP's r²SCAN+rVV10 gave after the learned potential's quench.", "known_error": "It was 4% from the measured density (root mean square) in 45 oxide glasses and dense films.", "g_per_cm3": 2.46}, "thermal_conductivity": {"method": "Calculated by the harmonic theory of Allen and Feldman, in r²SCAN+rVV10 without spin, by our plane-wave PAW DFT code. That relaxed the cell's atoms again at its volume, to 0.003 eV/Å, and found its force constants by perturbation theory, at 500 eV and Γ. They were interpolated to 4×4×4 wavevectors, with the long-ranged forces of the Born charges. A mode's diffusivity sums its couplings to the others by the heat flux, and we gave that sum's delta function a Gaussian's standard deviation of 1.6 meV, which is four spacings of the lower half of the modes. The modes have Bose–Einstein statistics, and the structure is frozen at every temperature. Anharmonicity, the long free paths of sound waves, any electrons' heat and a film's interfaces are left out.", "known_error": "It usually reads low, and it failed its check on films. For about 55 bulk oxide glasses at room temperature, it gave a median 0.8 of the measured value, and 0.65 to 1.1 for eight in ten. About a quarter of those were measured as diffusivities, which we multiplied by our own heat capacities. For 19 oxide and nitride films the median was 0.8 too, but that range was 0.5 to 1.6, and it predicted the changes between one laboratory's films no better than assuming none. In–Zn and In–Ga–Zn oxides read 0.45 to 0.75, and no oxide of Hf or Zr could be checked. Other temperatures are nearly unchecked, and the cold values can be much lower still, as Si₃N₄'s was at 100 K.", "at_300_k_w_per_m_k": 0.951, "along_x_y_and_z_at_300_k_w_per_m_k": [1.07, 0.854, 0.933], "by_temperature_w_per_m_k": {"100 K": 0.436, "150 K": 0.628, "200 K": 0.768, "250 K": 0.872, "300 K": 0.951, "400 K": 1.06, "500 K": 1.13, "600 K": 1.18}}, "dielectric_response": {"method": "Perturbation theory in r²SCAN+rVV10 by our DFT code, on a shifted 2×2×2 mesh, with the ions' part from the harmonic modes at Γ. One soft mode can dominate that part in a cell.", "known_error": "These weren't themselves checked against measurements. In 356 oxide cells both constants were a median 2% above those of a method in VASP, whose static constant erred by about 25% against measured oxides. That one was 1.6 to 1.8 times too high for five of nine films with much La or Zr, and only 0.4 to 0.6 of the four highest measured constants, those of Nb₂O₅, SrTa₂O₆, LaLuO₃ and a bismuth borate.", "electronic_dielectric_constant": 2.37, "static_dielectric_constant": 4.34, "mean_born_charges_e": {"B": 2.15, "N": -1.83, "O": -1.63, "Si": 3.23}}, "run_times": ["r²SCAN+rVV10 relaxation, perturbation theory with a field and Allen–Feldman sums in our DFT code (101 atoms): 411 s on 16 vCPUs (AMD EPYC)."]}